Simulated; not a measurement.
{"material": "Ag(111) on ZrO₂(100) (polar orthorhombic hafnia structure)", "family": "metal films on oxides and halides", "design": {"metal": "Ag(111)", "substrate": "o-ZrO2(100)"}, "interface": "Ag(111) on ZrO₂(100) (polar orthorhombic hafnia structure)", "metal_structure": "fcc", "model": "A clean film on a clean face, at 0 K. It is strained to a common cell with at least six of its atoms to a layer, and never to a smaller one or a multiple of that, even where the two lattices match, so it usually meets the face at many different sites. The work of adhesion is the work to part them, or twice the metal's surface energy if that is less. The contact angle follows from it by the Young–Dupré equation.", "method": "r²SCAN+rVV10 with PAW at 450 eV, in the DFT code. The learned potential PET-MAD searched for the face's reconstruction and the film's placing, and DFT relaxed the lowest that it found, with the ceramic's lower half held and the film's outer layers rigid. There is no dipole correction. Each material's crystal and surface energy, and an insulator's band edges, were calculated once beforehand, and aren't among this design's timed runs.", "check_against_measurements": {"summary": "The work of adhesion was compared with published wetting, mostly read at second hand (Harding 1970, Ogino 1973, Li 1992, Gladkikh 2015, and others). Nearly all is of liquid drops, whose works were divided by 0.78, the median ratio of the liquids' measured tensions to the calculated surface energies. On 46 pairs, changes were 0.73 J/m² off, against 0.84 for predicting none, but changes of substrate alone were no better than predicting none, and Fe, Co and Ni on silica came out about 1 J/m² too low. So the least change is supported only for a change of metal. A single contact angle, fitted to all pairs, does better, at 0.60. Pairs that reacted in the laboratory were left out, though some are allowed here, such as Ti on MgO. The angle was not scored, and the height and the barrier are unchecked. Three pairs that were found later, on Y₂O₃ and BaTiO₃, were missed by 0.4 to 0.6 J/m², and leave those figures nearly as they are. Only 16 of the listed crystals were compared, so the rest are unchecked, as are films of Sb, Bi and compounds.", "properties": {"work of adhesion": {"bar": "missed, with an error in a change of 0.73 J/m² where at most 0.45 was allowed, and 73% of signs right where 80% were needed", "least_change_taken_as_resolved": "0.8 J/m²"}}, "failed": {"a work of adhesion's change between two substrates": "an error in a change of 0.68 J/m², against a bar of 0.45 and 0.60 for predicting no change"}}, "known_limit": "The work to part is the strained film's, while the metal's surface energy is the unstrained one. The contact angle, the cap on the work of adhesion and any interface energy therefore mix the two, and may be biased where the strain changes the film's area by over 5%, as it does in this cell. The size of that bias wasn't calculated.", "work_of_adhesion_J_per_m2": 0.67, "work_to_part_J_per_m2": 0.67, "work_to_part_before_sides_relax_J_per_m2": 0.71, "work_to_part_by_PET_MAD_J_per_m2": 0.52, "given_back_as_sides_relax_J_per_m2": {"film": 0.01, "ceramic": 0.04}, "contact_angle_degrees": 117, "metal_surface_energy_J_per_m2": 1.24, "ceramic_surface_energy_mean_of_both_faces_J_per_m2": 1.82, "first_layer_above_highest_ceramic_atom_angstrom": 2.19, "first_layer_to_nearest_ceramic_atom": {"Ag–O": {"least_angstrom": 2.3, "mean_angstrom": 2.72, "film_atoms": 10, "film_atoms_near_the_least": 5, "near_means_within_angstrom": 0.35}, "Ag–Zr": {"least_angstrom": 3.35, "mean_angstrom": 3.53, "film_atoms": 10, "film_atoms_near_the_least": 9, "near_means_within_angstrom": 0.35}}, "in_the_top_angstrom_of_a_cell_of_the_bare_face": "2 O and 1 Zr", "area_angstrom2": 77.2, "film_principal_strains": [0.0538, 0.0186], "angle_as_laid_between_film_shortest_in_plane_bond_and_face_shortest_repeat_degrees": 0.0, "k_mesh": [5, 2, 1], "electron_barrier_with_HSE06_edges_eV": 1.22, "ceramic_HSE06_gap_on_its_mesh_eV": 5.52, "barrier_range_over_the_middle_atoms_eV": 0.21, "barrier_definition": "The bulk's HSE06 conduction edge, lined up on the electrostatic potential at the slab's middle atoms, less the slab's r²SCAN+rVV10 Fermi level. The range is the span of those atoms' line-ups. That span is between single sites of a thin, relaxed slab, and isn't the mean's error. In 173 test designs the innermost atoms alone moved the mean by at most about 0.25 eV.", "bulk_HSE06_and_r2SCAN_edges_seconds_on_16_CPUs": 137, "crystals": ["ZrO₂ is indexed in Pca21, with a = 5.271 Å, b = 5.061 Å, c = 5.084 Å, as DFT relaxed it. It started from the Materials Project's entry mp-556605, which PET-MAD relaxed first."], "structure_relaxed_by_PET_MAD": {"cell_angstrom": [[0.0, 5.084, 0.0], [-15.184, 0.0, 0.0], [0.0, 0.0, 30.241]], "elements": ["O", "O", "O", "O", "O", "O", "Zr", "Zr", "Zr", "Zr", "Zr", "Zr", "O", "O", "O", "O", "O", "O", "O", "O", "O", "O", "O", "O", "Zr", "Zr", "Zr", "Zr", "Zr", "Zr", "O", "O", "O", "O", "O", "O", "O", "O", "O", "O", "O", "O", "Zr", "Zr", "Zr", "Zr", "Zr", "Zr", "O", "O", "O", "O", "O", "O", "O", "O", "O", "O", "O", "O", "Zr", "Zr", "Zr", "Zr", "Zr", "Zr", "O", "O", "O", "O", "O", "O", "Ag", "Ag", "Ag", "Ag", "Ag", "Ag", "Ag", "Ag", "Ag", "Ag", "Ag", "Ag", "Ag", "Ag", "Ag", "Ag", "Ag", "Ag", "Ag", "Ag", "Ag", "Ag", "Ag", "Ag", "Ag", "Ag", "Ag", "Ag", "Ag", "Ag", "Ag", "Ag", "Ag", "Ag", "Ag", "Ag", "Ag", "Ag", "Ag", "Ag"], "positions_angstrom": [[-5.031, 1.287, 5.5], [-15.154, 1.287, 5.5], [-10.093, 1.287, 5.5], [-7.622, 4.002, 5.714], [-2.561, 4.002, 5.714], [-12.684, 4.002, 5.714], [-8.908, 2.564, 6.45], [-3.847, 2.564, 6.45], [-13.97, 2.564, 6.45], [-6.284, 0.098, 6.616], [-1.223, 0.098, 6.616], [-11.346, 0.098, 6.616], [-7.37, 1.661, 7.29], [-2.308, 1.661, 7.29], [-12.431, 1.661, 7.29], [-10.01, 3.856, 7.591], [-4.948, 3.856, 7.591], [-15.071, 3.856, 7.591], [-10.007, 1.322, 8.09], [-4.946, 1.322, 8.09], [-15.068, 1.322, 8.09], [-7.329, 4.3, 8.458], [-2.267, 4.3, 8.458], [-12.39, 4.3, 8.458], [-6.279, 2.582, 9.055], [-1.218, 2.582, 9.055], [-11.341, 2.582, 9.055], [-8.959, 0.035, 9.337], [-3.898, 0.035, 9.337], [-14.02, 0.035, 9.337], [-7.946, 1.831, 9.902], [-2.884, 1.831, 9.902], [-13.007, 1.831, 9.902], [-5.254, 3.814, 10.425], [-0.193, 3.814, 10.425], [-10.316, 3.814, 10.425], [-5.254, 1.271, 10.615], [-0.193, 1.271, 10.615], [-10.316, 1.271, 10.615], [-7.926, 4.329, 11.14], [-2.868, 4.329, 11.136], [-12.988, 4.33, 11.139], [-8.945, 2.558, 11.663], [-3.885, 2.561, 11.661], [-14.008, 2.559, 11.66], [-6.259, 0.009, 11.957], [-1.201, 0.013, 11.949], [-11.319, 0.01, 11.952], [-7.34, 1.713, 12.611], [-2.28, 1.718, 12.603], [-12.404, 1.716, 12.612], [-10.015, 3.818, 12.971], [-4.954, 3.817, 12.978], [-15.074, 3.828, 12.963], [-10.02, 1.264, 13.459], [-4.947, 1.266, 13.469], [-15.072, 1.275, 13.439], [-7.364, 4.188, 13.775], [-2.317, 4.188, 13.769], [-12.42, 4.196, 13.776], [-6.308, 2.581, 14.378], [-1.249, 2.584, 14.357], [-11.382, 2.579, 14.37], [-8.928, -0.028, 14.585], [-3.864, -0.025, 14.601], [-13.985, -0.013, 14.576], [-7.667, 1.435, 15.346], [-2.552, 1.419, 15.353], [-12.746, 1.454, 15.356], [-5.051, 3.738, 15.565], [-15.173, 3.75, 15.523], [-10.086, 3.72, 15.548], [-15.422, 8.995, 17.8], [-13.883, 6.449, 17.781], [-18.462, 8.994, 17.838], [-16.98, 6.431, 17.738], [-21.499, 8.998, 17.782], [-19.987, 6.449, 17.818], [-24.532, 8.986, 17.804], [-23.008, 6.436, 17.731], [-27.574, 9.002, 17.826], [-26.031, 6.433, 17.808], [-15.435, 5.648, 20.038], [-13.915, 8.182, 20.088], [-18.45, 5.648, 20.092], [-16.924, 8.171, 20.064], [-21.516, 5.639, 20.074], [-19.991, 8.184, 20.106], [-24.507, 5.638, 20.063], [-23.012, 8.172, 20.046], [-27.57, 5.646, 20.099], [-26.043, 8.178, 20.095], [-15.422, 7.373, 22.388], [-13.904, 4.831, 22.388], [-18.459, 7.373, 22.388], [-16.941, 4.831, 22.388], [-21.496, 7.373, 22.388], [-19.977, 4.831, 22.388], [-24.533, 7.373, 22.388], [-23.014, 4.831, 22.388], [-27.57, 7.373, 22.388], [-26.051, 4.831, 22.388], [-15.422, 9.068, 24.741], [-13.904, 6.526, 24.741], [-18.459, 9.068, 24.741], [-16.941, 6.526, 24.741], [-21.496, 9.068, 24.741], [-19.977, 6.526, 24.741], [-24.533, 9.068, 24.741], [-23.014, 6.526, 24.741], [-27.569, 9.068, 24.741], [-26.051, 6.526, 24.741]]}, "structure_relaxed_by_DFT": {"cell_angstrom": [[0.0, 5.084, 0.0], [-15.184, 0.0, 0.0], [0.0, 0.0, 30.241]], "elements": ["O", "O", "O", "O", "O", "O", "Zr", "Zr", "Zr", "Zr", "Zr", "Zr", "O", "O", "O", "O", "O", "O", "O", "O", "O", "O", "O", "O", "Zr", "Zr", "Zr", "Zr", "Zr", "Zr", "O", "O", "O", "O", "O", "O", "O", "O", "O", "O", "O", "O", "Zr", "Zr", "Zr", "Zr", "Zr", "Zr", "O", "O", "O", "O", "O", "O", "O", "O", "O", "O", "O", "O", "Zr", "Zr", "Zr", "Zr", "Zr", "Zr", "O", "O", "O", "O", "O", "O", "Ag", "Ag", "Ag", "Ag", "Ag", "Ag", "Ag", "Ag", "Ag", "Ag", "Ag", "Ag", "Ag", "Ag", "Ag", "Ag", "Ag", "Ag", "Ag", "Ag", "Ag", "Ag", "Ag", "Ag", "Ag", "Ag", "Ag", "Ag", "Ag", "Ag", "Ag", "Ag", "Ag", "Ag", "Ag", "Ag", "Ag", "Ag", "Ag", "Ag"], "positions_angstrom": [[-5.031, 1.287, 5.5], [-15.154, 1.287, 5.5], [-10.093, 1.287, 5.5], [-7.622, 4.002, 5.714], [-2.561, 4.002, 5.714], [-12.684, 4.002, 5.714], [-8.908, 2.564, 6.45], [-3.847, 2.564, 6.45], [-13.97, 2.564, 6.45], [-6.284, 0.098, 6.616], [-1.223, 0.098, 6.616], [-11.346, 0.098, 6.616], [-7.37, 1.661, 7.29], [-2.308, 1.661, 7.29], [-12.431, 1.661, 7.29], [-10.01, 3.856, 7.591], [-4.948, 3.856, 7.591], [-15.071, 3.856, 7.591], [-10.007, 1.322, 8.09], [-4.946, 1.322, 8.09], [-15.068, 1.322, 8.09], [-7.329, 4.3, 8.458], [-2.267, 4.3, 8.458], [-12.39, 4.3, 8.458], [-6.279, 2.582, 9.055], [-1.218, 2.582, 9.055], [-11.341, 2.582, 9.055], [-8.959, 0.035, 9.337], [-3.898, 0.035, 9.337], [-14.02, 0.035, 9.337], [-7.946, 1.831, 9.902], [-2.884, 1.831, 9.902], [-13.007, 1.831, 9.902], [-5.254, 3.814, 10.425], [-0.193, 3.814, 10.425], [-10.316, 3.814, 10.425], [-5.254, 1.271, 10.615], [-0.193, 1.271, 10.615], [-10.316, 1.271, 10.615], [-7.93, 4.343, 11.117], [-2.877, 4.348, 11.118], [-12.994, 4.345, 11.115], [-8.956, 2.567, 11.697], [-3.902, 2.57, 11.698], [-14.025, 2.57, 11.694], [-6.272, 0.018, 11.988], [-1.221, 0.032, 11.98], [-11.337, 0.026, 11.979], [-7.311, 1.758, 12.564], [-2.248, 1.78, 12.557], [-12.379, 1.765, 12.567], [-10.013, 3.842, 12.95], [-4.957, 3.829, 12.963], [-15.076, 3.854, 12.941], [-10.006, 1.278, 13.439], [-4.932, 1.265, 13.464], [-15.057, 1.29, 13.431], [-7.371, 4.223, 13.764], [-2.321, 4.243, 13.77], [-12.423, 4.24, 13.765], [-6.293, 2.606, 14.384], [-1.234, 2.626, 14.362], [-11.363, 2.61, 14.377], [-8.926, -0.0, 14.626], [-3.86, 0.009, 14.68], [-13.975, 0.022, 14.625], [-7.675, 1.489, 15.29], [-2.553, 1.483, 15.306], [-12.735, 1.512, 15.314], [-5.053, 3.718, 15.547], [-15.149, 3.741, 15.49], [-10.089, 3.716, 15.515], [-15.422, 9.01, 17.767], [-13.897, 6.442, 17.704], [-18.448, 9.012, 17.764], [-16.955, 6.433, 17.688], [-21.499, 9.009, 17.725], [-19.967, 6.428, 17.736], [-24.508, 9.007, 17.747], [-23.013, 6.436, 17.689], [-27.576, 9.012, 17.796], [-26.03, 6.436, 17.755], [-15.423, 5.66, 19.98], [-13.906, 8.178, 20.018], [-18.45, 5.648, 20.014], [-16.934, 8.172, 19.993], [-21.496, 5.649, 19.999], [-19.979, 8.175, 20.016], [-24.506, 5.646, 19.996], [-22.995, 8.18, 19.978], [-27.566, 5.659, 20.024], [-26.037, 8.18, 20.017], [-15.419, 7.376, 22.283], [-13.9, 4.833, 22.283], [-18.456, 7.376, 22.283], [-16.937, 4.833, 22.283], [-21.492, 7.376, 22.283], [-19.974, 4.833, 22.283], [-24.529, 7.376, 22.283], [-23.011, 4.833, 22.283], [-27.566, 7.376, 22.283], [-26.048, 4.833, 22.283], [-15.419, 9.07, 24.636], [-13.9, 6.528, 24.636], [-18.456, 9.07, 24.636], [-16.937, 6.528, 24.636], [-21.492, 9.07, 24.636], [-19.974, 6.528, 24.636], [-24.529, 9.07, 24.636], [-23.011, 6.528, 24.636], [-27.566, 9.07, 24.636], [-26.048, 6.528, 24.636]]}, "run_times": ["search of a film's placings with PET-MAD (112 atoms): 146 s on 16 vCPUs (AMD EPYC).", "r²SCAN+rVV10 relaxation of a slab, 5 runs (40 to 112 atoms): 40 to 338 s each on 16 vCPUs (AMD EPYC).", "r²SCAN+rVV10 levels of a slab (112 atoms): 99 s on 16 vCPUs (AMD EPYC)."]}